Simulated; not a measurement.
{"formula": "Zr6PtC4", "space_group": "Cmcm", "property": "plasma frequency and Fermi velocity", "method": {"name": "r²SCAN", "program": "The DFT code and BoltzTraP2 26.3.1", "known_error": "In our tests on 28 metals, its plasma frequencies missed the measured ones by 13% in the median and were mostly too high, most of all in the magnets Fe and FeSn, at 1.7 and 2.6 times the measured."}, "notes": ["BoltzTraP2 interpolated the bands from 840 irreducible k-points. The sums over the Fermi surface are at 300 K, without spin–orbit coupling. The plasma frequency is Drude's, unscreened. All electrons are taken to have one mean free path λ, which isn't calculated. Correlations that make electrons heavier are left out."], "values": {"plasma_frequency_eV": 2.86, "rms_fermi_velocity_1e5_m_per_s": 3.98, "resistivity_times_mean_free_path_1e-16_ohm_m2": 26.2, "lowest_plasma_frequency_eV": 1.65, "highest_plasma_frequency_eV": 3.86, "resistivity_times_mean_free_path_along_best_axis_1e-16_ohm_m2": 15.0, "resistivity_times_mean_free_path_along_worst_axis_1e-16_ohm_m2": 61.9}, "structure": {"cell": {"a": 3.375, "b": 11.206, "c": 17.711}, "sites": [["Zr", "4a", 0, 0, 0], ["Zr", "4c", 0, 0.1545, 0.25], ["Zr", "8f", 0, 0.2763, 0.5779], ["Zr", "8f", 0, 0.4587, 0.151], ["Pt", "4c", 0, 0.8357, 0.25], ["C", "8f", 0, 0.0896, 0.1218], ["C", "8f", 0, 0.3609, 0.0396]], "relaxed_in": "r²SCAN", "starting_structure": "a calculated one from the Alexandria database"}, "ground_state": {"method": "r²SCAN", "program": "dft", "energy_above_hull_meV_per_atom": 0, "magnetic_order": "none"}, "notes_on_the_results": {"notes": ["The plasma frequency is 3.86 eV along a, 2.62 along b and 1.65 along c, with a root mean square of 2.86. On their own k-mesh, these sums have 0.30 states per eV and atom at the Fermi level.", "The resistivity times λ is 15.0 × 10⁻¹⁶ Ω m² along a, 31.4 along b and 61.9 along c, with a harmonic mean of 26.2."]}, "run_times": {"this_property": ["r²SCAN single point with band energies, 7 runs (22 atoms, 160 k-points): from 19 s (bands at 54 k-points) to 90 s (bands at 840 k-points) on 16 vCPUs, summing to 6.1 min.", "BoltzTraP2, band interpolation and Boltzmann transport, 4 runs (22 atoms, 9 bands): from 4 s (143 irreducible k-points) to 6 s (840 irreducible k-points) on 4 vCPUs (AMD EPYC), summing to 19 s.", "Together these used 99 vCPU-minutes."]}}